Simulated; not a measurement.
{"formula": "Ti3GaC", "space_group": "Pmmn", "property": "orbital make-up of the electronic states", "method": {"name": "r²SCAN, with Löwdin's projections of the states", "program": "our DFT code", "known_error": "In our tests on 61 crystals, our DFT code and VASP agreed within 0.05 eV on a centre and 1 point on a share nine times in ten, but another choice of orbitals often changes a share by 10 to 60% of itself, and typically moves a centre by 0.1 eV, or by 0.3 for an early metal's d and 0.7 for a metal's p."}, "notes": ["Our DFT code projects the states on free atoms' orbitals, made orthogonal by Löwdin's method, and our own script averages over energy, so counts and shares are approximate.", "A shell's centre is the mean energy of the middle 80% of its filled states, over all its element's atoms, and its marks are the means around their 10% and 90% points. Its count includes its share of the bonds, so a formally empty shell has one too.", "Energies are from the Fermi level, and states are counted down to −17 eV. A shell may have gaps between its marks, so its centre is a mean and needn't be a level. Weight in a distant band can pull a mark far out, and the centre too.", "Densities of states are of both spins, and are converged to about 5%, except beside narrow peaks and in dips. Those at the Fermi level are averaged over about 0.1 eV, so beside a steep edge they take in its tail.", "The rest of the states lies in shells that aren't named, such as most elements' outer s, or in no orbital, as between the atoms. Most metals' empty p shells aren't projected on, so their neighbours' counts and shares take in part of that weight.", "The remaining notes are on the crystal's structure and ground state.", "r²SCAN can give a metal moments that are too large, or that the real one lacks, and can choose the wrong order."], "caution": "The crystal's structure or ground state is in some doubt; see the notes after the results.", "values": {"filled_shells": {"Ti 3d": {"electrons_per_atom": 2.8, "centre_eV": -1.83, "lower_mark_eV": -5.4, "upper_mark_eV": -0.3}, "Ga 4s": {"electrons_per_atom": 1.2, "centre_eV": -6.59, "lower_mark_eV": -8.0, "upper_mark_eV": -3.3}, "Ga 4p": {"electrons_per_atom": 2.6, "centre_eV": -2.36, "lower_mark_eV": -5.4, "upper_mark_eV": -0.8}, "C 2p": {"electrons_per_atom": 3.4, "centre_eV": -3.46, "lower_mark_eV": -4.9, "upper_mark_eV": -2.2}}, "states_at_the_fermi_level_per_eV_per_atom": 0.48, "mean_states_per_eV_per_atom_in_ranges_from_the_fermi_level": {"−1.5 to 0 eV": 0.71, "−0.3 to 0 eV": 0.7, "0 to 0.3 eV": 0.47, "0 to 1.5 eV": 0.64}, "shares_at_the_fermi_level_percent": {"Ti 3d": 84, "Ga 4p": 7, "C 2p": 3, "Ga 4s": 1, "the rest": 5}, "states_at_the_fermi_level_per_eV_per_atom_of_its_element": {"Ti 3d": 0.68, "Ga 4s": 0.013, "Ga 4p": 0.16, "C 2p": 0.07}}, "structure": {"origin_choice": 2, "cell": {"a": 3.082, "b": 4.291, "c": 10.64}, "sites": [["Ti", "2a", 0.25, 0.25, 0.0574], ["Ti", "2a", 0.25, 0.25, 0.7824], ["Ti", "2b", 0.25, 0.75, 0.4719], ["Ga", "2a", 0.25, 0.25, 0.3137], ["C", "2b", 0.25, 0.75, 0.0779]], "relaxed_in": "r²SCAN", "starting_structure": "a calculated one from the Alexandria database"}, "ground_state": {"method": "r²SCAN", "program": "our DFT code", "energy_above_hull_meV_per_atom": 89, "magnetic_order": "antiferromagnetic"}, "notes_on_the_results": {"notes": ["Within 1.5 eV of the Fermi level the density of states, per eV and atom and averaged over about 0.1 eV, is highest (1.04) at −0.30 eV. It stays above half of that from −1.88 to −0.08 eV, which reaches beyond those 1.5 eV. Within 1.5 eV of the Fermi level it is lowest (0.45) at +0.20 eV.", "The remaining notes are on the crystal's structure and ground state.", "The crystal lies 89 meV per atom above another structure of this formula, one from OQMD in space group Cmcm.", "In its magnetic order, a distortion shifts atoms by up to 0.03 Å, which is averaged out in the structure that is given."]}, "run_times": {"this_property": ["Our DFT code, r²SCAN single point with density of states (20 atoms, 192 k-points, 1,155-point k-mesh for the density of states, spin-polarised): 1.8 min on 16 vCPUs (AMD EPYC)."]}}